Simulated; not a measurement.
{"formula": "Ba3Mg3Sn8", "space_group": "Immm", "property": "optical response and colour of a metal", "method": {"name": "r²SCAN", "program": "dft", "known_error": "In our tests on 21 metals, its reflectance near 633 nm missed the measured one by 4 percentage points in the median, but by 19 to 28 in copper, TiN and AuAl₂, and in an earlier test by 38 in VN."}, "notes": ["The spectrum is that of independent particles, without local fields or spin–orbit coupling. The free electrons' damping isn't calculated, but taken as 0.1 eV. The transitions between bands are smeared by 0.1 eV, and their lifetimes, which would smooth peaks and dips, are left out.", "A reflectance is a flat surface's at normal incidence, and the colour is that of its mirror reflection in daylight. They and ε are means over polarisations. The film is free-standing and has that mean ε, and the sunlight is AM1.5G. The sphere is far smaller than the wavelength, and a value for a range is a mean over photon energy. The dip is the lowest clear local minimum from 390 to 750 nm, and its place is only rough.", "The lowest plasmon is taken as the first energy at which ε₁ rises through zero with an ε₂ under 2, or under 5 if that zero is sharp. The strongest peak of energy loss can lie far higher. Over 8 eV ε₁ often grazes zero, so the plasmon can be many eV wide, and another zero could have counted. Its energy hasn't been tested against measurement.", "The remaining notes are on the crystal's structure and ground state.", "r²SCAN puts grey tin, the reference for Sn, about 0.1 eV per atom too far below white tin, the metal (against the real difference in Mehl et al., arXiv:2010.07168). So a metal's formation energy can be about 0.1 eV too high for each Sn atom, as our fit to measured intermetallics also finds, with a wide scatter. That changes its energy above the hull only where elemental Sn is a competing phase."], "caution": "The crystal's structure or ground state is in some doubt; see the notes after the results.", "structure": {"cell": {"a": 4.582, "b": 10.5, "c": 18.708}, "sites": [["Ba", "2a", 0, 0, 0], ["Ba", "4i", 0, 0, 0.2672], ["Mg", "2d", 0.5, 0, 0.5], ["Mg", "4h", 0, 0.1955, 0.5], ["Sn", "8l", 0, 0.3166, 0.1223], ["Sn", "8l", 0, 0.3545, 0.366]], "relaxed_in": "r²SCAN", "starting_structure": "a calculated one from the Alexandria database"}, "values": {"unscreened_plasma_energy_of_free_electrons_eV": 3.27, "least_unscreened_plasma_energy_over_polarisations_eV": 2.19, "polarisation_of_plasmon_and_onset": "along a", "lowest_plasmon_eV": 11.17, "interband_onset_eV": null, "reflectance_percent": {"450 nm": 51, "550 nm": 49, "633 nm": 46, "650 nm": 45}, "permittivity_at_633_nm": {"ε1": 5.9, "ε2": 16}, "dip_in_reflectance": {"wavelength_nm": 660, "reflectance_percent": 45}, "interband_ε2": {"0.5 eV": 62, "0.75 eV": 32, "1 eV": 25, "1.25 eV": 19, "1.5 eV": 14, "2 eV": 17, "3 eV": 15, "5 eV": 5.4}, "colour_CIELAB": {"L*": 76, "a*": -1, "b*": -2, "C*": 2}, "sunlight_absorbed_by_an_opaque_piece_percent": 46, "daylight_through_a_10_nm_film_percent": 25, "width_of_hyperbolic_range_eV": 0.0, "absorption_of_a_small_sphere_in_water_um2_per_um3": {"400 to 700 nm": 15, "700 to 1350 nm": 7.8}, "mean_interband_ε2_from_800_to_2500_nm": 27}, "ground_state": {"method": "r²SCAN", "program": "dft", "energy_above_hull_meV_per_atom": 115, "magnetic_order": "none"}, "notes_on_the_results": {"notes": ["The free electrons' plasma energy is 3.27 eV (3.8 along a, 3.5 along b and 2.2 along c). The plasmon is given for light polarised along a, where the crystal conducts best. That polarisation's ε₁ first rises through zero at 1.29 eV, but with an ε₂ of 16 that is too damped to count as a plasmon. The lowest zero that is sharp, or has little loss, is the plasmon at 11.17 eV.", "Up to 8 eV, the mean ε₂ of the transitions between bands has a local peak of 19 at 2.2 eV. For light polarised along a, the ε₂ of the transitions between bands is already over 1 at 0.3 eV, the lowest energy that is looked at, so no onset is given. A clear window, in which it stays under 1 just above the plasmon, is looked for only where the plasmon lies under 5 eV.", "At 633 nm, by axis, ε is 12 + 19i along a, 1.3 + 19i along b and 4.4 + 10i along c. Depending on the polarisation, it reflects 48% along a, 52% along b and 37% along c, a contrast of 15 points.", "The absorption of a small sphere of it in water has no strong, clear peak between 0.5 and 5 eV, but rises to 98 μm² per μm³ by 5 eV. The sphere's plasmon needs ε₁ near −3.5 and a small ε₂.", "From 2.08 eV to 3.44 eV, ε₁ is negative for one polarisation and positive for another, and that is the widest of several such stretches. But to count as hyperbolic it has to be larger in size than ε₂ in both, and no such range is 0.05 eV wide. Within that stretch it comes nearest at 3.12 eV, where ε is −7.0 + 17i along a, −7.3 + 16i along b and 3.2 + 9.9i along c.", "The remaining notes are on the crystal's structure and ground state.", "The crystal's relaxation moved far from the starting structure."]}, "run_times": {"this_property": ["r²SCAN single point with independent-particle optics (14 atoms, 160 k-points, 80-point k-mesh for the optics, 223 bands, k·p interpolation between the k-points): 30 s on 16 vCPUs (AMD EPYC)."]}}